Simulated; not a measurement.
{"formula": "DyRh2Ge2", "space_group": "I4/mmm", "property": "Bader charges", "method": {"name": "r²SCAN, with Bader's analysis of the density", "program": "our DFT code", "known_error": "In our tests on ten compounds of lanthanides with 4f in the core, our DFT code's charge on the lanthanide was 0.03 to 0.08 e higher than VASP's, and no other element's differed by more."}, "notes": ["A Bader charge is not an oxidation state: in a salt it's usually smaller, and in an alloy it also counts how the atoms share the space.", "Our own script averages the atoms' charges, and gives any maximum of the density on a bond between two like atoms of a non-metal or metalloid to those atoms.", "Electrons between the atoms, as in an electride, count as an atom's unless the density has a maximum there.", "The remaining notes are on the crystal's structure and ground state.", "Dy is calculated as trivalent, with its 4f electrons held in the core, so their moment and levels are left out. Its PAW file is pslibrary's, regenerated with an added f projector that was set by agreement with VASP."], "values": {"mean_charges_e": {"Dy": 1.68, "Rh": -0.68, "Ge": -0.16}, "mean_basin_volumes_Å3": {"Dy": 16.6, "Rh": 18.4, "Ge": 16.6}}, "structure": {"cell": {"a": 4.103, "c": 10.281}, "sites": [["Dy", "2a", 0, 0, 0], ["Rh", "4d", 0, 0.5, 0.25], ["Ge", "4e", 0, 0, 0.3783]], "relaxed_in": "r²SCAN", "starting_structure": "a calculated one from the Materials Project"}, "ground_state": {"method": "r²SCAN", "program": "our DFT code", "energy_above_hull_meV_per_atom": 0, "magnetic_order_without_4f_moments": "none"}, "run_times": {"this_property": ["Our DFT code, r²SCAN single point with Bader charges (5 atoms, 972 k-points): 15 s on 4 vCPUs (AMD EPYC)."]}}